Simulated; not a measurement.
{"formula": "K2NaYCl6", "space_group": "P2_1/c", "property": "electric field gradients and quadrupole couplings", "method": {"name": "r²SCAN+rVV10", "program": "dft", "known_error": "In our tests on 74 crystals, 83 quadrupole couplings of various elements lay typically 10% from the measured ones, and within 25% four times in five, though small ones can be far off."}, "notes": ["The gradients are for atoms at rest. Vzz is the tensor's principal value of largest size. A coupling is the size of eQVzz/h, for the isotope's tabulated quadrupole moment Q (Stone, IAEA, INDC(NDS)-0833, 2021). A site's number counts its element's sites in the structure's order.", "The remaining notes are on the crystal's structure and ground state.", "The gap of a halide in r²SCAN+rVV10 is typically 25 to 35% too narrow, by our tests."], "caution": "Some of these results are doubtful; see the notes after them.", "values": {"sites": {"K": {"Vzz_1e21_V_per_m2": -0.74, "asymmetry": 0.33, "isotope": "39K", "quadrupole_coupling_size_MHz": 1.08, "highest_NQR_line_MHz": 0.552}, "Na": {"Vzz_1e21_V_per_m2": -0.157, "asymmetry": 0.99, "isotope": "23Na", "quadrupole_coupling_size_MHz": 0.396, "highest_NQR_line_MHz": 0.228}, "Y": {"Vzz_1e21_V_per_m2": 0.66, "asymmetry": 0.93}, "Cl1": {"Vzz_1e21_V_per_m2": 3.39, "asymmetry": 0.26, "Vzz_axis": "towards a neighbouring Y", "isotope": "35Cl", "quadrupole_coupling_size_MHz": 6.7, "highest_NQR_line_MHz": 3.39}, "Cl2": {"Vzz_1e21_V_per_m2": 3.8, "asymmetry": 0.33, "Vzz_axis": "towards a neighbouring Y", "isotope": "35Cl", "quadrupole_coupling_size_MHz": 7.5, "highest_NQR_line_MHz": 3.82}, "Cl3": {"Vzz_1e21_V_per_m2": 3.49, "asymmetry": 0.38, "Vzz_axis": "towards a neighbouring Y", "isotope": "35Cl", "quadrupole_coupling_size_MHz": 6.89, "highest_NQR_line_MHz": 3.53}}}, "structure": {"cell": {"a": 7.093, "b": 7.534, "c": 12.394, "beta": 124.11}, "sites": [["K", "4e", 0.2224, 0.0764, 0.7487], ["Na", "2a", 0, 0, 0], ["Y", "2d", 0.5, 0, 0.5], ["Cl", "4e", 0.147, 0.1896, 0.4497], ["Cl", "4e", 0.2637, 0.7049, 0.4479], ["Cl", "4e", 0.3572, 0.0272, 0.2542]], "relaxed_in": "r²SCAN+rVV10", "starting_structure": "a calculated one from the Alexandria database"}, "ground_state": {"method": "r²SCAN+rVV10", "program": "dft", "energy_above_hull_meV_per_atom": 12, "magnetic_order": "none"}, "notes_on_the_results": {"notes": ["By Löwdin's projections, Cl1's p orbital along the axis of Vzz holds 1.83 electrons, and the two across it 1.90 each on average; Cl2's p orbital along the axis of Vzz holds 1.82 electrons, and the two across it 1.91 each on average; Cl3's p orbital along the axis of Vzz holds 1.82 electrons, and the two across it 1.90 each on average. These counts move charge from anions to cations, so they compare only between sites with like neighbours, and to about 0.03 electron. In our tests an imbalance of under 0.2 electron followed the gradient poorly.", "Where the asymmetry is near 1, Vzz's sign and axis say little.", "The remaining notes are on the crystal's structure and ground state.", "Learned potentials relaxed some other structures of this formula and put them higher, and DFT didn't calculate them, so one may still be lower."]}, "run_times": {"this_property": ["r²SCAN+rVV10 single point with electric field gradients (20 atoms, 72 k-points): 19 s on 16 vCPUs (Intel Xeon).", "r²SCAN+rVV10 single point (20 atoms, 72 k-points): 21 s on 16 vCPUs (Intel Xeon).", "Together these used 11 vCPU-minutes."]}}